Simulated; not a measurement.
{"formula": "K2HfTeO6", "space_group": "Fm-3m", "property": "electric field gradients and quadrupole couplings", "method": {"name": "r²SCAN", "program": "dft", "known_error": "In our tests on 74 crystals, 83 quadrupole couplings of various elements lay typically 10% from the measured ones, and within 25% four times in five, though small ones can be far off."}, "notes": ["The gradients are for atoms at rest. Vzz is the tensor's principal value of largest size. A coupling is the size of eQVzz/h, for the isotope's tabulated quadrupole moment Q (Stone, IAEA, INDC(NDS)-0833, 2021).", "Spin–orbit coupling is left out, which can move the gradients at and beside Hf and Te. In our tests it moved some heavy elements' by next to nothing, and Bi's in Bi₂Se₃ by over half.", "The remaining notes are on the crystal's structure and ground state.", "The gap in r²SCAN is typically 20 to 30% too narrow, by our tests."], "values": {"sites": {"K": {"Vzz_1e21_V_per_m2": 0.0}, "Hf": {"Vzz_1e21_V_per_m2": 0.0}, "Te": {"Vzz_1e21_V_per_m2": 0.0}, "O": {"Vzz_1e21_V_per_m2": 12.1, "asymmetry": 0.0, "Vzz_axis": "along ⟨100⟩ (along its bonds to Hf and Te)", "isotope": "17O", "quadrupole_coupling_size_MHz": 7.5, "highest_NQR_line_MHz": 2.25}}}, "structure": {"cell": {"a": 8.008}, "sites": [["K", "8c", 0.25, 0.25, 0.25], ["Hf", "4a", 0, 0, 0], ["Te", "4b", 0.5, 0.5, 0.5], ["O", "24e", 0.2595, 0, 0]], "relaxed_in": "r²SCAN", "starting_structure": "a calculated one from the Open Quantum Materials Database"}, "ground_state": {"method": "r²SCAN", "program": "dft", "energy_above_hull_meV_per_atom": 0, "magnetic_order": "none"}, "notes_on_the_results": {"notes": ["Among the atoms of O, Vzz lies along 3 different directions.", "By Löwdin's projections, O's p orbital along the axis of Vzz holds 1.49 electrons, and the two across it 1.82 each on average. These counts move charge from anions to cations, so they compare only between sites with like neighbours, and to about 0.03 electron. In our tests such counts followed large changes of a gradient, but not always those of about 10%."]}, "run_times": {"this_property": ["r²SCAN single point with electric field gradients (10 atoms, 7×7×7 k-mesh): 5 s on 4 vCPUs (AMD EPYC).", "r²SCAN single point (10 atoms, 7×7×7 k-mesh): 4 s on 4 vCPUs (AMD EPYC).", "Together these used 36 vCPU-seconds."]}}